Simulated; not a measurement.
{"formula": "Mn5CrO12", "space_group": "C2/m", "property": "magnetic ordering temperature, exchange couplings and magnons", "method": {"name": "r²SCAN+U+rVV10 (U = 1.7 eV on Mn and 1 eV on Cr) fit to collinear orders' energies, with a classical Monte Carlo", "program": "The DFT code and UppASD 6.0.2", "known_error": "On oxides and fluorides with a U it was mostly too low, and came within a quarter of the measured ordering temperature for 7 of 9 in our first test but only 1 of 11 in a second, where it gave 0.1 to 2 times the measured one, and it was far too high for a ferromagnetic iodide."}, "notes": ["The couplings are from the energies of collinear orders, with the relaxed crystal held. 22 runs were made, in cells of up to 36 atoms. The k-meshes have 54 to 108 points.", "The Curie–Weiss temperature is much rougher than an ordering temperature, and can have the wrong sign where couplings compete.", "A coupling's neighbours are the number of such pairs that an atom of its first site has, on average.", "With a U the couplings and magnons may still be too strong. Classical spins order too low, which can hide that in the temperature.", "An element's sites are numbered as they come in the structure.", "The remaining notes are on the crystal's structure and ground state.", "In our tests on oxides, the gap in r²SCAN with a U missed measured ones by 0.5 eV on average, and was about as often too wide as too narrow.", "r²SCAN+U+rVV10 can choose the wrong magnetic order, or give one to a crystal that really has none."], "caution": "Some of these results are doubtful; see the notes after them.", "structure": {"cell": {"a": 4.967, "b": 8.604, "c": 8.951, "beta": 100.66}, "sites": [["Mn", "2a", 0, 0, 0], ["Mn", "4g", 0, 0.3333, 0], ["Mn", "4h", 0, 0.1667, 0.5], ["Cr", "2d", 0, 0.5, 0.5], ["O", "4i", 0.1293, 0, 0.3927], ["O", "4i", 0.2977, 0, 0.8927], ["O", "8j", 0.2025, 0.1666, 0.1073], ["O", "8j", 0.1317, 0.3325, 0.3927]], "relaxed_in": "r²SCAN+U+rVV10 (U = 1.7 eV on Mn and 1 eV on Cr)", "starting_structure": "a calculated one from the Alexandria database"}, "values": {"curie_temperature_K": 121, "mean_field_temperature_K": 242, "curie_weiss_temperature_K": 185, "model_keeps_the_order": true, "magnon_bandwidth_meV": 87, "spin_wave_stiffness_meV_Å2": 36, "exchange_stiffness_pJ_per_m": 1.3, "mean_spins_with_what_they_induce_μB": {"Mn1": 3.0, "Mn2": 3.0, "Mn3": 3.0, "Cr": 2.0}, "chief_couplings": [{"pair": "Mn1–Mn2", "distance_Å": 2.87, "neighbours": 4, "J_meV": 7.6}, {"pair": "Mn1–Mn2", "distance_Å": 2.87, "neighbours": 2, "J_meV": 2.9}, {"pair": "Mn2–Mn2", "distance_Å": 2.87, "neighbours": 2, "J_meV": 8.8}, {"pair": "Mn2–Mn2", "distance_Å": 4.97, "neighbours": 2, "J_meV": -1.6}, {"pair": "Mn3–Mn3", "distance_Å": 2.87, "neighbours": 2, "J_meV": 12.8}, {"pair": "Mn3–Mn3", "distance_Å": 2.87, "neighbours": 1, "J_meV": 12.0}, {"pair": "Mn3–Mn3", "distance_Å": 4.97, "neighbours": 2, "J_meV": -4.1}, {"pair": "Mn3–Cr", "distance_Å": 2.87, "neighbours": 2, "J_meV": 12.2}, {"pair": "Mn3–Cr", "distance_Å": 2.87, "neighbours": 1, "J_meV": 7.7}, {"pair": "Mn1–Mn3", "distance_Å": 4.7, "neighbours": 4, "J_meV": 0.29}, {"pair": "Mn1–Cr", "distance_Å": 4.7, "neighbours": 2, "J_meV": 0.42}, {"pair": "Mn2–Mn3", "distance_Å": 4.7, "neighbours": 2, "J_meV": 0.5}, {"pair": "Mn2–Mn3", "distance_Å": 4.7, "neighbours": 2, "J_meV": 0.32}, {"pair": "Mn1–Mn1", "distance_Å": 4.97, "neighbours": 2, "J_meV": 2.1}]}, "ground_state": {"method": "r²SCAN+U+rVV10", "program": "dft", "energy_above_hull_meV_per_atom": 104, "magnetic_order": "ferromagnetic"}, "notes_on_the_results": {"notes": ["They are fitted to E = −Σ J e·e over pairs of unit vectors, so a positive J favours parallel spins. There are 16 couplings, out to 5.0 Å, which take in those of longer bonds. Of the couplings, 2 are too small to tell from none, and taken as none. The fit has no separate term for 5 bonds within that reach, the shortest at 4.97 Å, so their couplings are either missing or taken in by others. The fit misses the energies by 0.22 meV per spin, where those energies span 42 meV per spin.", "All of one atom's couplings add up to: Mn1 +42.4, Mn2 +34.2, Mn3 +63.7, Cr +65.0 meV.", "In the model this order is stable against every small turn, so no spiral, canting or other order lies lower.", "Near its ordering temperature its more weakly coupled spins have lost most of their order, which loosens the ties among the rest. So that temperature is from a second Monte Carlo, on a larger sample that is shaped for the stiffness left there. It is only an estimate, and may be the temperature at which the order spreads across one of that sample's layers. In one direction its order has next to no stiffness, since its layers or chains are hardly coupled or since couplings cancel, and a lone layer or chain of such spins never quite orders. So the Monte Carlo's figure is only an estimate: the temperature at which the order spreads across the finite sample that was simulated, or across one of its layers. Whether and where the real crystal orders would depend on its anisotropy and on quantum fluctuations, which are left out.", "The magnons are from linear spin-wave theory without anisotropy. Their stiffness is the geometric mean of three principal values that run from 12 to 63 meV Å².", "With the same couplings, quantum spins that all had one S would have mean-field and Curie–Weiss temperatures (S + 1)/S times as large as these classical ones. But the model's moments differ in size, and if the real spins do too, no such factor holds."]}, "run_times": {"this_property": ["r²SCAN+U+rVV10 single point, 22 runs (spin-polarised): from 11 s (18 atoms, 108 k-points) to 69 s (36 atoms, 54 k-points) on 16 vCPUs (AMD EPYC), summing to 8.8 min.", "UppASD, classical Heisenberg Monte Carlo temperature scan with the model's ground state and spin waves (6 spins and 36 couplings per cell, supercells of some thousands of spins): 44 s on 16 vCPUs (AMD EPYC).", "UppASD, classical Heisenberg Monte Carlo temperature scan on a larger sample (a supercell of some tens of thousands of spins): 3.8 min on 16 vCPUs (AMD EPYC).", "Together these used 3.6 vCPU-hours."]}}